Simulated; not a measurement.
{"formula": "Zr2Ni3Ir3", "space_group": "Pmmm", "property": "magnetic ground state among collinear orders", "method": {"name": "r²SCAN", "program": "dft", "known_error": "On metals of V to Ni other than oxides and halides in our tests, it told rightly whether a magnet has a net moment or is an antiferromagnet in 82 of 96, made strong magnets' net moments 14% too large on average, and gave moments to 13 of 22 that have no magnetic order. Its competing phases and elements may have used any of our builds. Put on one zero, their energies agreed within 0.13 meV per atom in nine of ten, but about one magnetic run in fifty ended in another state."}, "notes": ["The moments are spins alone, and a site's is that within a sphere whose radius is about 0.4 of its atom's shortest bond.", "A label such as Ni1 counts that element's sites, in the structure's order.", "The values with spin–orbit coupling rest on a further run, with no atom moved and the spins started along c. All the others leave it out.", "Moments that are too large can reverse the polarisation's sign, as they do in iron.", "In our tests r²SCAN made most magnetic metals' net moments too large, a few by over half. A weak moment can be several times too large, and even a large one may not be real."], "caution": "Some of these results are doubtful; see the notes after them.", "structure": {"cell": {"a": 3.893, "b": 3.88, "c": 7.598}, "sites": [["Zr", "2q", 0, 0, 0.247], ["Ni", "1b", 0.5, 0, 0], ["Ni", "2t", 0.5, 0.5, 0.247], ["Ir", "1d", 0.5, 0, 0.5], ["Ir", "1e", 0, 0.5, 0], ["Ir", "1g", 0, 0.5, 0.5]], "relaxed_in": "r²SCAN", "starting_structure": "a calculated one from the Alexandria database"}, "values": {"magnetic_order": "ferromagnetic", "kind_of_order_is_decided_in_this_method": true, "net_moment_μB_per_formula_unit": 1.65, "magnetisation_T": 0.17, "site_moments_μB": {"Zr": -0.07, "Ni1": 0.47, "Ni2": 0.49, "Ir1": 0.22, "Ir2": 0.2, "Ir3": 0.19}, "spin_polarisation_at_fermi_level_percent": -8, "with_spin_orbit": {"sizes_of_spin_moments_μB": {"Ni": 0.46, "Ir": 0.19}, "net_spin_moment_μB_per_formula_unit": 1.54}, "without_it_on_the_same_k_points": {"sizes_of_spin_moments_μB": {"Ni": 0.48, "Ir": 0.21}, "net_spin_moment_μB_per_formula_unit": 1.65}, "list_of_orders": [{"order": "parallel spins (0.2 μB on only 2/3 of the Ir)", "energy_meV_per_magnetic_atom": 0}, {"order": "no moments", "energy_meV_per_magnetic_atom": 26}]}, "ground_state": {"method": "r²SCAN", "program": "dft", "energy_above_hull_meV_per_atom": 14}, "notes_on_the_results": {"notes": ["By their coarse meshes of k-points, the list's energies can be several meV off.", "The polarisation is averaged over about 0.1 eV, and is negative since it favours the minority spin.", "This is the lowest state found from 26 collinear starts. The list's distances and energies, per Ni, are from rougher runs with fewer k-points, on the structure relaxed from parallel spins. With the two compared states relaxed and with the full k-points, the best other state lies 25 meV per Ni higher."]}}